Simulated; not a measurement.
{"formula": "Cs3W2OCl10", "space_group": "I4/mmm", "property": "orbital make-up of the electronic states", "method": {"name": "r²SCAN+U+rVV10 (U = 3 eV on W), with Löwdin's projections of the states", "program": "our DFT code", "known_error": "In our tests on eleven compounds of Cr to Ni, VASP's U, which acts on other orbitals than our DFT code's, gave the d states 1 to 9 points more of the valence edge, in one made the lowest empty state another band's, and moved the d states' centre up by up to 0.4 eV and the anion's p down by up to 0.6 in the five where those were compared, while another choice of orbitals often changes a share by 10 to 60% of itself."}, "notes": ["Our DFT code projects the states on free atoms' orbitals, made orthogonal by Löwdin's method, and our own script averages over energy, so counts and shares are approximate.", "A shell's centre is the mean energy of the middle 80% of its filled states, over all its element's atoms, and its marks are the means around their 10% and 90% points. Its count includes its share of the bonds, so a formally empty shell has one too.", "What a shell has below the lowest energy that is counted, as in the 2s bands of N, O and F, is left out, so its count can be short.", "Energies are from the valence-band top, and states are counted down to −12 eV, or −17 for Cs 5p. A shell may have gaps between its marks, so its centre is a mean and needn't be a level. Weight in a distant band can pull a mark far out, and the centre too.", "The U lowers the filled states of the shell that it acts on and raises the empty ones, so these figures depend on its size.", "The shares of the highest filled and the lowest empty state are means over any states that are degenerate with them. Those within 0.3 eV can differ, since a flatter band nearby can outweigh that state.", "The rest of the states lies in shells that aren't named, such as most elements' outer s, or in no orbital, as between the atoms. Most metals' empty p shells aren't projected on, so their neighbours' counts and shares take in part of that weight.", "The empty d shell of Cs isn't projected on, so the other atoms' shares take in part of that weight.", "These states are calculated without spin–orbit coupling, which would split Cs 5p and W 5d.", "The remaining notes are on the crystal's structure and ground state.", "The magnetic orders were compared without spin–orbit coupling, which is strong on W, and can change which is lowest.", "r²SCAN+U+rVV10 can choose the wrong magnetic order, or give one to a crystal that really has none.", "A U can give moments to a compound with one d electron that really has none, as it does the metal SrVO₃, and VO₂, whose ions really pair."], "caution": "The crystal's structure or ground state is in some doubt; see the notes after the results.", "structure": {"cell": {"a": 7.464, "c": 17.212}, "sites": [["Cs", "2a", 0, 0, 0], ["Cs", "4d", 0, 0.5, 0.25], ["W", "4e", 0, 0, 0.3921], ["O", "2b", 0, 0, 0.5], ["Cl", "4e", 0, 0, 0.2521], ["Cl", "16m", 0.2267, 0.2267, 0.3879]], "relaxed_in": "r²SCAN+U+rVV10 (U = 3 eV on W)", "starting_structure": "a guess, made by putting other elements into another crystal's structure, and relaxing or resizing it with learned potentials"}, "values": {"filled_shells": {"Cs 5p": {"electrons_per_atom": 6.0, "centre_eV": -6.93, "lower_mark_eV": -7.2, "upper_mark_eV": -6.3}, "W 5d": {"electrons_per_atom": 3.7, "centre_eV": -3.81, "lower_mark_eV": -6.1, "upper_mark_eV": -0.3}, "O 2p": {"electrons_per_atom": 4.7, "centre_eV": -5.41, "lower_mark_eV": -7.5, "upper_mark_eV": -2.5}, "Cl 3p": {"electrons_per_atom": 5.5, "centre_eV": -2.57, "lower_mark_eV": -4.5, "upper_mark_eV": -1.5}}, "shares_within_0.3_eV_of_the_valence_band_top_percent": {"W 5d": 54, "Cl 3p": 43, "the rest": 2}, "shares_within_0.3_eV_of_the_conduction_band_bottom_percent": {"W 5d": 74, "Cl 3p": 23, "the rest": 2}, "shares_of_the_highest_filled_state_percent": {"W 5d": 54, "Cl 3p": 43, "the rest": 2}, "shares_of_the_lowest_empty_state_percent": {"W 5d": 75, "Cl 3p": 23, "the rest": 3}}, "ground_state": {"method": "r²SCAN+U+rVV10", "program": "our DFT code", "energy_above_hull_meV_per_atom": 19, "magnetic_order": "antiferromagnetic"}, "notes_on_the_results": {"notes": ["The highest energy at which Cs 5p holds most of the states is −6.76 eV, and the next band begins 1.00 eV above that.", "The remaining notes are on the crystal's structure and ground state.", "The electrons with a U may settle in several states, and this is the lowest that a search found in this cell.", "The gap in r²SCAN+U+rVV10 may be too narrow, but a U on Mo or W can also open a gap in a crystal that is really a metal."]}, "run_times": {"this_property": ["Our DFT code, r²SCAN+U+rVV10 single point with density of states (32 atoms, 3×3×3 k-mesh, 294-point k-mesh for the density of states, spin-polarised): 3.8 min on 16 vCPUs (Intel Xeon)."]}}